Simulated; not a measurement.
{"formula": "TaV2Sn", "space_group": "P4/mmm", "property": "relaxed structure and formation energy", "method": {"name": "r²SCAN", "program": "dft", "known_error": "On magnetic metals in our tests, it missed measured formation enthalpies by 0.08 eV per atom and volumes by 2% on average. Its competing phases and elements may have used any of our builds. Put on one zero, their energies agreed within 0.13 meV per atom in nine of ten, but about one magnetic run in fifty ended in another state."}, "notes": ["A learned potential took the relaxation's first steps, and DFT finished it. No distortion of lower symmetry was looked for, except any that an order of spins or orbitals brings, so the crystal may be unstable against one.", "The values with spin–orbit coupling rest on a further run, with no atom moved and the spins started along c. All the others leave it out.", "The hull is built from a list of measured and predicted phases of these elements, in the same method. Most of those were relaxed by a learned potential and then loosely by DFT, which in a few left the potential's cell as it was.", "In our tests the cohesive energies of 22 transition metals missed by 0.4 eV per atom on average, and a compound carries its elements' errors in proportion.", "The states at the Fermi level are averaged over about 0.1 eV.", "The formation energy is relative to bcc Ta, bcc V and grey Sn.", "Our list of phases has no other structure of this formula, so none was compared.", "r²SCAN puts grey tin, the reference for Sn, about 0.1 eV per atom too far below white tin, the metal (against the real difference in Mehl et al., arXiv:2010.07168). So a metal's formation energy can be about 0.1 eV too high for each Sn atom, as our fit to measured intermetallics also finds, with a wide scatter. That changes its energy above the hull only where elemental Sn is a competing phase.", "r²SCAN can give a metal moments that are too large, or that the real one lacks, and can choose the wrong order."], "structure": {"cell": {"a": 4.367, "c": 3.446}, "sites": [["Ta", "1a", 0, 0, 0], ["V", "2e", 0, 0.5, 0.5], ["Sn", "1c", 0.5, 0.5, 0]], "relaxed_in": "r²SCAN", "before_relaxation": {"source": "a calculated one from the Alexandria database", "space_group": "P4/mmm", "cell": {"a": 4.342, "c": 3.474}, "sites": [["Ta", "1a", 0, 0, 0], ["V", "2e", 0, 0.5, 0.5], ["Sn", "1c", 0.5, 0.5, 0]]}}, "values": {"formation_energy_eV_per_atom": -0.11, "energy_above_hull_meV_per_atom": 35, "cohesive_energy_eV_per_atom": 5.25, "band_gap_eV": 0.0, "states_at_fermi_level_per_eV_per_atom": 0.75, "unenhanced_sommerfeld_coefficient_mJ_per_K2_per_mol_of_atoms": 1.77, "density_g_per_cm3": 10.15, "volume_Å3_per_atom": 16.43, "magnetic_order": "antiferromagnetic", "kind_of_order_is_decided_in_this_method": true, "net_moment_μB_per_formula_unit": 0.0, "formation_energy_with_spin_orbit_eV_per_atom": -0.11, "band_gap_with_spin_orbit_eV": 0.0, "states_at_fermi_level_with_spin_orbit_per_eV_per_atom": 0.77, "dimensions_of_bonding": 3, "is_polar": false, "nearest_neighbours_Å": {"Ta–V": 2.78, "V–Sn": 2.78}, "neighbours": {"Ta": "8 V at 2.78 Å, 4 Sn at 3.09 Å and 2 Ta at 3.45 Å", "V": "4 Ta at 2.78 Å, 4 Sn at 2.78 Å and 4 V at 3.09 Å", "Sn": "8 V at 2.78 Å and 4 Ta at 3.09 Å"}, "shortest_distances_of_other_pairs_Å": {"Sn–Sn": 3.45}, "lowest_mixture_of_other_formulas": [{"formula": "V2Sn", "space_group": "I4/mmm", "share_of_atoms": 0.609, "formation_energy_eV_per_atom": -0.17, "structure_is_from": "OQMD"}, {"formula": "Ta13Sn3", "space_group": "Pmmm", "share_of_atoms": 0.25, "formation_energy_eV_per_atom": -0.091, "structure_is_from": "our own calculations"}, {"formula": "TaV2", "space_group": "P6_3/mmc", "share_of_atoms": 0.141, "formation_energy_eV_per_atom": -0.136, "structure_is_by_analogy": true}], "energy_above_that_mixture_meV_per_atom": 35}, "notes_on_the_results": {"notes": ["The TaV₂ in the mixture lies 15 meV per atom below a measured form, which is in space group Fd-3m (COD 1527465)."]}, "run_times": {"relaxation_and_ground_state": ["The learned potential PET-OMat, first guess at the structure, which DFT may not use (4 atoms): 5 s on 4 vCPUs (AMD EPYC).", "r²SCAN single point, 14 runs: from 5 s (4 atoms, 448 k-points, light settings) to 37 s (16 atoms, 112 k-points, spin-polarised, light settings) on 4 vCPUs (Intel Xeon), summing to 4.0 min.", "r²SCAN relaxation, 2 runs (4 atoms, 588 k-points, spin-polarised, 5 steps): 16 to 18 s each on 4 vCPUs (Intel Xeon).", "r²SCAN relaxation, 3 runs (spin-polarised): from 8 s to 18 s (both of those: 4 atoms, 3,146 k-points, 4 steps) on 16 vCPUs, summing to 41 s.", "r²SCAN single point (8 atoms, 224 k-points, spin-polarised, light settings): 1.9 min on 4 vCPUs (Intel Xeon).", "r²SCAN single point with band energies (8 atoms, 640 k-points, bands at 160 k-points, spin-polarised): 16 s on 16 vCPUs (Intel Xeon).", "r²SCAN single point with density of states (8 atoms, 245 k-points, 1,960-point k-mesh for the density of states, spin-polarised): 16 s on 16 vCPUs (Intel Xeon).", "r²SCAN+SOC single point with density of states (8 atoms, 245 k-points, 1,960-point k-mesh for the density of states): 34 s on 16 vCPUs (Intel Xeon).", "Together these used 55 vCPU-minutes."]}}